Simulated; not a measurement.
{"formula": "C8H14Br2N2O2", "space_group": "P2_1/c", "property": "relaxed structure and formation energy", "method": {"name": "r²SCAN+rVV10", "program": "dft", "known_error": "On molecular and organic crystals with hydrogen in our tests, none with a Hubbard U, it put 14 formation energies 0.1 eV per atom below their measured enthalpies, and made volumes 5% too small, on average. Its competing phases and elements may have used any of our builds. Put on one zero, their energies agreed within 0.13 meV per atom in nine of ten, but about one magnetic run in fifty ended in another state."}, "notes": ["The hull is built from a list of measured and predicted phases of these elements, in the same method. Most of those were relaxed by a learned potential and then loosely by DFT, which in a few left the potential's cell as it was.", "The formation energy leaves out zero-point energy, which matters with so much hydrogen, and in our tests those of compounds rich in N–H bonds lay 0.06 to 0.19 eV per atom below their measured enthalpies.", "The cohesive energy is relative to free atoms, and not to free molecules.", "An organic compound can lie far above the hull and still keep, since its bonds change only over high barriers.", "The groups are judged by their atoms' distances, and leave out bonds to metals.", "A label such as C1 counts that element's sites, in the structure's order.", "The formation energy is relative to graphite, H₂ molecules, O₂ molecules, N₂ molecules and solid Br₂.", "Our list of phases has no other structure of this formula, so none was compared.", "In a crystal of molecules, the gap in r²SCAN+rVV10 was typically 35 to 45% narrower than by G₀W₀ in our tests."], "structure": {"cell": {"a": 8.597, "b": 7.414, "c": 9.094, "beta": 107.98}, "sites": [["C", "4e", 0.0103, 0.0669, 0.0659], ["C", "4e", 0.0259, 0.761, 0.4898], ["C", "4e", 0.3168, 0.6834, 0.037], ["C", "4e", 0.4798, 0.656, 0.1588], ["H", "4e", 0.0077, 0.6484, 0.8913], ["H", "4e", 0.0571, 0.197, 0.4465], ["H", "4e", 0.0709, 0.5298, 0.3665], ["H", "4e", 0.1351, 0.0618, 0.1456], ["H", "4e", 0.2174, 0.7585, 0.7068], ["H", "4e", 0.4784, 0.6868, 0.2752], ["H", "4e", 0.475, 0.0201, 0.3491], ["O", "4e", 0.3014, 0.668, 0.8976], ["N", "4e", 0.1922, 0.7158, 0.0915], ["Br", "4e", 0.3549, 0.1864, 0.8822]], "relaxed_in": "r²SCAN+rVV10", "before_relaxation": {"source": "a measured one from the Crystallography Open Database", "space_group": "P2_1/c", "cell": {"a": 8.707, "b": 7.752, "c": 9.333, "beta": 109.15}, "sites": [["C", "4e", 0.0083, 0.0651, 0.0625], ["C", "4e", 0.0342, 0.749, 0.4952], ["C", "4e", 0.3202, 0.6918, 0.0393], ["C", "4e", 0.4839, 0.6656, 0.1575], ["H", "4e", 0.0142, 0.6743, 0.9089], ["H", "4e", 0.0372, 0.2165, 0.4491], ["H", "4e", 0.0621, 0.5311, 0.3806], ["H", "4e", 0.1194, 0.063, 0.1314], ["H", "4e", 0.223, 0.748, 0.679], ["H", "4e", 0.4767, 0.6889, 0.2572], ["H", "4e", 0.4823, 0.0467, 0.3445], ["O", "4e", 0.3007, 0.6707, 0.9036], ["N", "4e", 0.2009, 0.7307, 0.0921], ["Br", "4e", 0.3567, 0.1823, 0.8798]]}}, "values": {"formation_energy_eV_per_atom": -0.296, "energy_above_hull_meV_per_atom": 213, "cohesive_energy_eV_per_atom": 4.32, "band_gap_eV": 4.41, "gap_is_direct": false, "least_direct_gap_eV": 4.45, "density_g_per_cm3": 1.99, "volume_Å3_per_atom": 9.84, "magnetic_order": "none", "covalent_groups_of_non_metals_per_formula_unit": {"C8H14Br2N2O2": 1}, "dimensions_of_bonding": 0, "is_polar": false, "nearest_neighbours_Å": {"H–N": 1.02, "C–H": 1.09, "C–O": 1.24, "C–Br": 1.96}, "neighbours": {"C1": "2 H at 1.09 and 1.10 Å (107° apart) and 2 C at 1.52 and 1.53 Å (C–C–C 113°)", "C2": "2 H at 1.09 Å (108° apart), 1 N at 1.45 Å and 1 C at 1.53 Å (N–C–C 113°)", "C3": "1 O at 1.24 Å, 1 N at 1.33 Å (O–C–N 124°) and 1 C at 1.51 Å", "C4": "2 H at 1.09 Å (112° apart), 1 C at 1.51 Å and 1 Br at 1.96 Å (C–C–Br 110°)", "H1, H2, H3, H4, H6 and H7": "1 C at 1.09 to 1.10 Å", "H5": "1 N at 1.02 Å, facing 1 O at 1.79 Å (N–H···O 164°)", "O": "1 C at 1.24 Å", "N": "1 H at 1.02 Å and 2 C at 1.33 and 1.45 Å (C–N–C 122°)", "Br": "1 C at 1.96 Å"}, "lowest_mixture_of_other_formulas": [{"formula": "NH4Br", "space_group": "P-43m", "share_of_atoms": 0.429, "formation_energy_eV_per_atom": -0.6, "structure_is_from": "the Materials Project"}, {"formula": "C", "share_of_atoms": 0.268}, {"formula": "H2O", "space_group": "R-3", "share_of_atoms": 0.214, "formation_energy_eV_per_atom": -1.067, "structure_is_from": "the Materials Project"}, {"formula": "CH4", "space_group": "I-43m", "share_of_atoms": 0.089, "formation_energy_eV_per_atom": -0.258, "structure_is_from": "the Materials Project"}], "energy_above_that_mixture_meV_per_atom": 213}, "measured": ["Measured at an unlisted temperature: a = 8.707 Å, b = 7.752 Å, c = 9.333 Å and β = 109.15° (Acta Crystallographica C, 2005; COD 2014807). The relaxed volume is 7.3% smaller. In the measured cell, the relaxed fractional coordinates put every atom but H within 0.14 Å of its measured place, and every H within 0.30 Å. A measured place of H is often rough, above all where it was found with X-rays, which hardly see H and put it too near the atom that it is bonded to."], "notes_on_the_results": {"notes": ["DFT reaches this structure both by itself and after a learned potential has taken the relaxation's first steps. No distortion of lower symmetry was looked for, except any that an order of spins or orbitals brings, so the crystal may be unstable against one.", "Its volume ends 7% smaller than in the measured structure from which it began. The calculation leaves out thermal and zero-point expansion.", "The strongest bonds, judged by their lengths, form separate C₈H₁₄O₂N₂Br₂ groups, and the shortest contact between those is H–O at 1.79 Å. Between atoms other than H it is O–N at 2.79 Å.", "No moments survive from a start with parallel spins.", "The band gap is indirect, from the zone-boundary point k = (0.5, 0, 0) to a point near k = (0.5, 0.33, 0). At their nearest, the two edges' k-points lie 0.28 Å⁻¹ apart. The least direct gap lies at a point near k = (0.5, 0.25, 0). Here k is in the reciprocal axes of the conventional cell."]}, "run_times": {"relaxation_and_ground_state": ["The learned potential PET-MAD, first guess at the structure, which DFT may not use (56 atoms): 18 s on 4 vCPUs (Intel Xeon).", "r²SCAN+rVV10 single point, 2 runs (56 atoms, 3×3×3 k-mesh, spin-polarised): 12 to 13 s each on 16 vCPUs (AMD EPYC).", "r²SCAN+rVV10 relaxation, 5 runs (56 atoms): from 10 s (3×3×3 k-mesh, 2 steps) to 23 s (72 k-points, 2 steps) on 16 vCPUs (AMD EPYC), summing to 93 s.", "r²SCAN+rVV10 single point with band energies, 3 runs (56 atoms, 3×3×3 k-mesh): from 10 s (bands at 15 k-points) to 19 s (bands at 55 k-points) on 16 vCPUs (AMD EPYC), summing to 45 s.", "Together these used 45 vCPU-minutes."]}}